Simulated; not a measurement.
{"formula": "BaCu3S3", "space_group": "R-3", "property": "orbital make-up of the electronic states", "method": {"name": "r²SCAN, with Löwdin's projections of the states", "program": "our DFT code", "known_error": "In our tests on 61 crystals, our DFT code and VASP agreed within 0.05 eV on a centre and 1 point on a share nine times in ten, but another choice of orbitals often changes a share by 10 to 60% of itself, and typically moves a centre by 0.1 eV, or by 0.3 for an early metal's d and 0.7 for a metal's p."}, "notes": ["Our DFT code projects the states on free atoms' orbitals, made orthogonal by Löwdin's method, and our own script averages over energy, so counts and shares are approximate.", "A shell's centre is the mean energy of the middle 80% of its filled states, over all its element's atoms, and its marks are the means around their 10% and 90% points. Its count includes its share of the bonds, so a formally empty shell has one too.", "Energies are from the Fermi level, and states are counted down to −12 eV, or −17 for Ba 5p and S 3p. A shell may have gaps between its marks, so its centre is a mean and needn't be a level. Weight in a distant band can pull a mark far out, and the centre too.", "Densities of states are of both spins, and are converged to about 5%, except beside narrow peaks and in dips. Those at the Fermi level are averaged over about 0.1 eV, so beside a steep edge they take in its tail.", "The rest of the states lies in shells that aren't named, such as most elements' outer s, or in no orbital, as between the atoms. Most metals' empty p shells aren't projected on, so their neighbours' counts and shares take in part of that weight.", "The empty d shell of Ba is projected on for the shares, and not for the counts.", "The d shell of Ba is wide enough to take in part of the neighbours' states, so its weight at the Fermi level can be too high.", "These states are calculated without spin–orbit coupling, which would split Ba 5p."], "caution": "The crystal's structure or ground state is in some doubt; see the notes after the results.", "structure": {"cell": {"a": 6.699, "c": 22.101}, "sites": [["Ba", "6c", 0, 0, 0.1667], ["Cu", "18f", 0.0003, 0.3358, 0.6261], ["S", "18f", 0.0001, 0.3305, 0.4019]], "relaxed_in": "r²SCAN", "starting_structure": "a calculated one from the Alexandria database"}, "values": {"filled_shells": {"Ba 5p": {"electrons_per_atom": 6.0, "centre_eV": -13.18, "lower_mark_eV": -14.3, "upper_mark_eV": -12.1}, "Cu 3d": {"electrons_per_atom": 9.7, "centre_eV": -2.18, "lower_mark_eV": -4.0, "upper_mark_eV": -0.8}, "S 3p": {"electrons_per_atom": 5.1, "centre_eV": -3.59, "lower_mark_eV": -5.4, "upper_mark_eV": -0.5}}, "states_at_the_fermi_level_per_eV_per_atom": 0.6, "mean_states_per_eV_per_atom_in_ranges_from_the_fermi_level": {"−1.5 to 0 eV": 1.0, "−0.3 to 0 eV": 0.95, "0 to 0.3 eV": 0.39, "0 to 1.5 eV": 0.096}, "shares_at_the_fermi_level_percent": {"Cu 3d": 47, "S 3p": 47, "Ba 5d": 3, "the rest": 4}, "states_at_the_fermi_level_per_eV_per_atom_of_its_element": {"Ba 5d": 0.12, "Cu 3d": 0.65, "S 3p": 0.65}}, "ground_state": {"method": "r²SCAN", "program": "our DFT code", "energy_above_hull_meV_per_atom": 67, "magnetic_order": "none"}, "notes_on_the_results": {"notes": ["Within 1.5 eV of the Fermi level the density of states, per eV and atom and averaged over about 0.1 eV, is highest (1.40) at the lower end of that range. Within 1.5 eV of the Fermi level it is lowest (0.000) at +1.25 eV.", "The remaining notes are on the crystal's structure and ground state.", "The crystal lies 67 meV per atom above another structure of this formula, one from Alexandria in space group Pm-3n."]}, "run_times": {"this_property": ["Our DFT code, r²SCAN single point with density of states, 2 runs (14 atoms, 7×7×7 k-mesh, 12×12×12 k-mesh for the density of states): 73 s to 1.8 min each on 16 vCPUs (Intel Xeon).", "Of these, the runs added for the analysis of the shells (methods run: r²SCAN) used 29 vCPU-minutes.", "Of these, the runs added for the analysis of the Fermi level (methods run: r²SCAN) used 19 vCPU-minutes.", "A calculation may also rest on runs that weren't added for it."]}}